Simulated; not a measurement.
{"formula": "LaRh6Si4", "space_group": "P-6m2", "property": "Bader charges", "method": {"name": "r²SCAN, with Bader's analysis of the density", "program": "our DFT code", "known_error": "In our tests on over 100 crystals, our DFT code's and VASP's mean charges of an element differed by 0.01 e in the median, and by about 0.3 e at most, in perchlorates, where our DFT code's match a calculation with all the electrons."}, "notes": ["Sites are numbered by element in the order of the structure's list, and are given only where an element's atoms differ by 0.05 e or more.", "A Bader charge is not an oxidation state: in a salt it's usually smaller, and in an alloy it also counts how the atoms share the space.", "Our own script averages the atoms' charges, and gives any maximum of the density on a bond between two like atoms of a non-metal or metalloid to those atoms.", "Electrons between the atoms, as in an electride, count as an atom's unless the density has a maximum there."], "values": {"mean_charges_e": {"La": 1.57, "Rh": -0.67, "Si": 0.61}, "charges_of_unlike_sites_e": {"Si1": 0.91, "Si2": 0.51}, "mean_basin_volumes_Å3": {"La": 18.9, "Rh": 16.5, "Si": 11.1}}, "structure": {"cell": {"a": 7.009, "c": 3.815}, "sites": [["La", "1a", 0, 0, 0], ["Rh", "3j", 0.5326, 0.4674, 0], ["Rh", "3k", 0.2008, 0.7992, 0.5], ["Si", "1c", "1/3", "2/3", 0], ["Si", "3k", 0.796, 0.204, 0.5]], "relaxed_in": "r²SCAN", "starting_structure": "a calculated one from the Open Quantum Materials Database"}, "ground_state": {"method": "r²SCAN", "program": "our DFT code", "energy_above_hull_meV_per_atom": 0, "magnetic_order": "none"}, "run_times": {"this_property": ["Our DFT code, r²SCAN single point with Bader charges (11 atoms, 637 k-points): 49 s on 4 vCPUs (AMD EPYC)."]}}